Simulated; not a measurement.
{"film": "amorphous InGaZnO₄ of low density (5.24 g/cm³)", "defect": "one added H", "method": "Plane-wave PAW DFT in VASP 6.6.1, with the potentials In_d, Ga_d_GW, Zn, O and H, at 450 eV, in a periodic amorphous cell of about 72 metal atoms, made self-consistent at the one k-point (¼, ¼, ¼). Each run begins with a rough one in PBEsol, which in a charged cell gives a BRMIX warning, as it starts from neutral atoms. Every run is a single point at a structure that r²SCAN relaxed in our DFT code, in a cell that a learned potential had quenched. A defect's structure is a minimum from a search about one site. It needn't be the lowest there, nor its charge the stable one. The cell has one defect for about 100 O, and a uniform background cancels any charge. Its O are matched to the perfect film's by the least movement, which also names any vacant site, and a distance from the defect is from the nearest of that site and its H. r²SCAN and LAK are meta-GGAs, and HSE06 is a screened hybrid. A quadrupole coupling, as NMR sees it, is C_Q = eQV_zz/h, where V_zz is the largest principal value in size of the electric field gradient at the nucleus, with the atoms at rest and no spin. η is that tensor's asymmetry, from 0 to 1, and near 1 the sign of C_Q means little. Q is 2.85783 for ²H, −25.58 for ¹⁷O, 772 for ¹¹⁵In, 107 for ⁷¹Ga and 122 for ⁶⁷Zn, in mb (Pyykkö, Mol. Phys. 116, 1328, 2018), the last good to 8%. The cores are frozen, so their polarisation is left out. The atoms described are any H, any hydroxyl's O, the nearest metal to any H on metal and, where electrons are trapped, the nearby metal or pair of metals whose spheres gain most s electrons in r²SCAN. Beside an H, those must also match the metals that hold the electrons in our DFT code. If that leaves no O or no metal, the most changed one is added, which is that within 4 Å whose 1s level the defect moves most, up or down. In, Ga and Zn count as bonded to O within 2.65, 2.35 and 2.5 Å, and to H within 2.45, 2.2 and 2.25, and H to O within 1.3.", "film's_making": "The film is modelled by 8 cubic, periodic and stoichiometric cells of 168 atoms, with no surface and no hydrogen of their own. A learned potential cooled each from a melt, at 10 K/ps from 1,900 to 700 K, in a swollen box that it then released, which left it less dense, with wider voids. r²SCAN relaxed the cells to zero pressure, though a cube keeps a shear stress of about 1 GPa, and aged them: it put a vacancy (neutral, and +2) or a proton at each O, or a hydride beside each metal atom, relaxed, undid that and relaxed again, and kept any form that was over 0.04 eV lower with no O–O or metal–metal bond. A wider search can still find lower ones. A sputtered or ALD film isn't made so, and its structure may differ.", "known_errors": "Against PySCF's r²SCAN with all electrons in 11 small molecules, the gradients at In, Ga and Zn were on average 10 to 12% too small with the usual potentials, and 2 to 4% with semicore ones, which free the next s and p shells. With either they were about 4% too small at O, and 3% too large at H. In four cells of amorphous InGaZnO₄, semicore potentials raised In's by 10%, Ga's by 9% and Zn's by 4%. No value here is corrected for that. In five defects' cells with the usual potentials, a cutoff of 600 eV or four k-points moved an element's in r²SCAN by under 1% on average. No larger cell was tried, and no second code has repeated a film.", "lab_check": "Against seven measured couplings of Zn, Ga and O in crystalline oxides and hydroxides, r²SCAN's median miss was 20%, which misses our bar of 15%, LAK's 20% and HSE06's 18%. r²SCAN's were 20 to 26% too small at three Ga, 43% at the one Zn, and up to 17% too large at three O. With semicore potentials, which we tried afterwards, its median miss was 18%. We found none at In or H, or in a film.", "series": "Quadrupole couplings: added H atoms in amorphous InGaZnO₄ of low density (5.24 g/cm³)", "cell": {"name": "cell 1, site 167", "atoms_with_no_defect": "In24 Ga24 Zn24 O96", "side_Å": 13.43, "film's_density_g/cm³": 5.24}, "charge": "−1", "hydrogen_is": "H on metal", "atoms_within_4_Å_of_the_defect_or_described_below,_by_their_numbers_in_this_cell,_xyz_in_Å": "H 168: 0.00 0.00 0.00; Zn 67: -0.07 0.54 -1.49; Zn 51: -1.06 -1.08 0.79; O 146: -1.21 0.15 2.38; O 144: 0.54 2.67 0.92; O 80: -0.19 -2.81 0.71; O 167: -2.87 -0.72 0.00; O 97: 1.40 0.45 -2.63; O 145: -1.25 2.24 -1.74; O 99: -1.17 -0.28 -3.02; In 17: -0.14 1.92 2.74; Zn 63: 2.40 2.41 0.16; Zn 49: -1.09 3.26 -0.16; O 143: 3.44 0.71 -0.30; Ga 38: -3.40 0.98 0.66; O 76: -2.47 2.54 1.08; In 18: -2.84 0.93 -2.47", "about_this_form": ["This form came from a search for H on metal, which usually isn't the lowest at this charge: in r²SCAN a hydroxyl beside a metal–metal bond is often lower."], "nuclei": [{"nucleus": "²H of atom 168", "is": "an H on metal", "neighbours_(and_how_many_O_each_metal_has)": "Zn at 1.59 Å (3 O), Zn at 1.71 Å (3 O); nearest O at 2.67 and 2.88 Å", "C_Q_MHz": {"r²SCAN": 0.079, "LAK": 0.081, "HSE06": 0.081}, "η": {"r²SCAN": 0.31, "LAK": 0.3, "HSE06": 0.32}}, {"nucleus": "¹⁷O of atom 99", "is": "the most changed O within 4 Å", "neighbours_(and_how_many_O_each_metal_has)": "Zn at 2.06 Å (3 O), In at 2.13 Å (5 O), In at 2.15 Å (6 O), In at 2.19 Å (5 O)", "from_the_defect_Å": 3.25, "in_the_perfect_film": "In at 2.07 Å (5 O), In at 2.11 Å (5 O), In at 2.12 Å (6 O)", "moved_from_there_Å": 0.34, "in_the_perfect_film_in_r²SCAN": {"C_Q_MHz": 4.71, "η": 0.55}, "C_Q_MHz": {"r²SCAN": 2.95, "LAK": 2.61, "HSE06": 3.21}, "η": {"r²SCAN": 0.67, "LAK": 0.75, "HSE06": 0.64}}, {"nucleus": "⁶⁷Zn of atom 67", "is": "the nearest metal to an H on metal", "neighbours": "O at 1.86, 2.06 and 2.08 Å; H at 1.59 Å; nearest metal In at 2.96 Å", "from_the_defect_Å": 1.59, "in_the_perfect_film": "O at 1.86, 1.88 and 2.01 Å; nearest metal Zn at 3.00 Å", "moved_from_there_Å": 1.3, "in_the_perfect_film_in_r²SCAN": {"C_Q_MHz": 46.6, "η": 0.79}, "C_Q_MHz": {"r²SCAN": 25.4, "LAK": 25.8, "HSE06": 26.4}, "η": {"r²SCAN": 0.96, "LAK": 0.95, "HSE06": 0.98}}], "other_atoms_within_4_Å": {"columns": "the atom (and its neighbours), its distance from the defect in Å, C_Q in MHz in the perfect film in r²SCAN, the same here in r²SCAN, LAK and HSE06, and η here in r²SCAN", "rows": ["Zn 51 (3 O and 1 H, was 4 O) 1.71 25.8 -14.4 -14.5 -14.7 0.54", "O 146 (InGaZn) 2.67 4.79 4.78 4.36 5.02 0.03", "O 144 (InZn3) 2.88 2.63 3.17 3.05 3.24 0.71", "O 80 (InGaZn) 2.90 4.90 5.30 4.80 5.53 0.42", "O 167 (InGaZn) 2.96 4.67 4.67 4.47 4.84 0.81", "O 97 (In2Zn) 3.01 3.05 4.78 4.25 5.05 0.25", "O 145 (InZn3) 3.10 1.40 2.99 2.79 3.10 0.31", "In 17 (5 O) 3.35 -231 221 218 237 0.95", "Zn 63 (4 O) 3.40 25.3 -16.4 -16.5 -17.0 0.83", "Zn 49 (4 O) 3.44 17.6 -18.2 -18.4 -19.0 0.65", "O 143 (InGaZn) 3.53 5.52 5.28 4.89 5.40 0.53", "Ga 38 (4 O) 3.60 20.7 20.3 20.3 20.8 0.26", "O 76 (Ga2Zn) 3.70 5.25 5.34 5.00 5.49 0.63", "In 18 (5 O) 3.88 167 144 143 148 0.53"]}, "run_times": ["r²SCAN ground state, with core levels and field gradients, in VASP, 2 runs (168 to 169 atoms): 1,090 to 1,159 s each on 16 vCPUs (AMD EPYC).", "LAK ground state, with core levels and field gradients, in VASP (169 atoms): 1,393 s on 16 vCPUs (AMD EPYC).", "HSE06 ground state, with core levels and field gradients, in VASP (169 atoms): 2,656 s on 16 vCPUs (Intel Xeon)."]}